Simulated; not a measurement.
{"formula": "NbSnSb", "space_group": "Fmmm", "property": "relaxed structure and formation energy", "method": {"name": "r²SCAN", "program": "dft", "known_error": "On compounds other than oxides and halides in our tests, it missed measured formation enthalpies by 0.06 eV per atom and volumes by 1.6% on average. Its competing phases and elements may have used one too. Put on one zero, their energies agreed within 0.13 meV per atom in nine of ten, but about one magnetic run in fifty ended in another state."}, "notes": ["A learned potential took the relaxation's first steps, and DFT finished it. No distortion of lower symmetry was looked for, except any that an order of spins or orbitals brings, so the crystal may be unstable against one.", "The values with spin–orbit coupling rest on a further run, with no atom moved. All the others leave it out.", "The hull is built from a list of measured and predicted phases of these elements, in the same method. Most of those were relaxed by a learned potential and then loosely by DFT, which in a few left the potential's cell as it was.", "In our tests the cohesive energies of 22 transition metals missed by 0.4 eV per atom on average, and a compound carries its elements' errors in proportion.", "The states at the Fermi level are averaged over about 0.1 eV.", "The formation energy is relative to bcc Nb, grey Sn and rhombohedral Sb.", "The relaxed crystal is itself among the listed phases, one from the Materials Project.", "r²SCAN puts grey tin, the reference for Sn, about 0.1 eV per atom too far below white tin, the metal (against the real difference in Mehl et al., arXiv:2010.07168). So a metal's formation energy can be about 0.1 eV too high for each Sn atom, as our fit to measured intermetallics also finds, with a wide scatter. That changes its energy above the hull only where elemental Sn is a competing phase."], "values": {"formation_energy_eV_per_atom": -0.201, "energy_above_hull_meV_per_atom": 36, "cohesive_energy_eV_per_atom": 4.28, "band_gap_eV": 0.0, "states_at_fermi_level_per_eV_per_atom": 0.31, "unenhanced_sommerfeld_coefficient_mJ_per_K2_per_mol_of_atoms": 0.73, "density_g_per_cm3": 8.34, "volume_Å3_per_atom": 22.12, "magnetic_order": "none", "formation_energy_with_spin_orbit_eV_per_atom": -0.198, "band_gap_with_spin_orbit_eV": 0.0, "states_at_fermi_level_with_spin_orbit_per_eV_per_atom": 0.31, "dimensions_of_bonding": 3, "is_polar": false, "nearest_neighbours_Å": {"Nb–Nb": 2.86, "Sn–Sn": 2.91, "Nb–Sb": 2.93}, "neighbours": {"Nb": "2 Nb at 2.86 Å, 4 Sb at 2.93 Å and 4 Sn at 2.98 Å", "Sn": "3 Sn (1 at 2.91 and 2 at 3.38 Å), 4 Nb at 2.98 Å and 6 Sb (4 at 3.52 and 2 at 3.59 Å)", "Sb": "4 Nb at 2.93 Å, 3 Sb (1 at 2.93 and 2 at 3.47 Å) and 6 Sn (4 at 3.52 and 2 at 3.59 Å)"}, "lowest_mixture_of_other_formulas": [{"formula": "Nb5Sb4", "space_group": "I4/m", "share_of_atoms": 0.5, "formation_energy_eV_per_atom": -0.367, "structure_is_from": "the Materials Project"}, {"formula": "Sn", "share_of_atoms": 0.333}, {"formula": "NbSb2", "space_group": "C2/m", "share_of_atoms": 0.167, "formation_energy_eV_per_atom": -0.319, "structure_is_from": "the Materials Project"}], "energy_above_that_mixture_meV_per_atom": 36}, "structure": {"cell": {"a": 5.711, "b": 9.456, "c": 9.831}, "sites": [["Nb", "8f", 0.25, 0.25, 0.25], ["Sn", "8h", 0, 0.1539, 0], ["Sb", "8i", 0, 0, 0.3507]], "relaxed_in": "r²SCAN", "before_relaxation": {"source": "a calculated one from the Materials Project", "space_group": "Fmmm", "cell": {"a": 5.738, "b": 9.493, "c": 9.879}, "sites": [["Nb", "8f", 0.25, 0.25, 0.25], ["Sn", "8h", 0, 0.1535, 0], ["Sb", "8i", 0, 0, 0.3491]]}}, "notes_on_the_results": {"notes": ["Another structure of this formula, one from Alexandria in space group Fddd, lies 16 meV per atom below the crystal. That structure has a formation energy of −0.217 eV per atom and 22.2 Å³ per atom, and is listed with 12 atoms in its primitive cell. On its own mesh of k-points, that structure's gap is zero in r²SCAN.", "No lower state came from starting with parallel spins."]}, "run_times": {"relaxation_and_ground_state": ["The learned potential PET-MAD, first guess at the structure, which DFT may not use (6 atoms): 13 s on 4 vCPUs (AMD EPYC).", "r²SCAN single point, 5 runs (6 atoms): from 9 s (240 k-points, light settings) to 17 s (9×9×9 k-mesh) on 4 vCPUs (AMD EPYC), summing to 65 s.", "r²SCAN relaxation (6 atoms, 288 k-points, 6 steps): 25 s on 4 vCPUs (AMD EPYC).", "r²SCAN single point with band energies (6 atoms, 7×7×7 k-mesh, bands at 280 k-points): 10 s on 16 vCPUs (AMD EPYC).", "r²SCAN single point with density of states (6 atoms, 135 k-points, 1,080-point k-mesh for the density of states): 16 s on 4 vCPUs (AMD EPYC).", "r²SCAN+SOC single point with density of states (6 atoms, 135 k-points, 1,080-point k-mesh for the density of states): 15 s on 16 vCPUs (AMD EPYC).", "Together these used 15 vCPU-minutes."]}}